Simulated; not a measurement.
{"title": "an adsorbed IrCl₂ taking Cl from the terrace, and leaving as IrCl₃, on Ir(111) with 1 Cl on the cell's terrace", "sort": "a metal adatom's uptake of a ligand, and its desorption", "process": "chemical etching, by neutral molecules or atoms in a vacuum, with no ions, light or solvent", "equation": "*IrCl₂ + *Cl → IrCl₃(g)", "notation": "A star marks an atom or group that is bound to the metal, and (g) one molecule in the gas. The adatom is written with every ligand that touches it, whether or not that also touches the terrace.", "surface": "Ir(111), with one Ir adatom as *IrCl₂, and 1 further Cl on the terrace in each cell (1.0 per nm²). A learned potential relaxed 240 arrangements, and DFT 3 of the lowest that have just those ligands on the adatom, a further Cl near it and a whole terrace. The lowest that kept those ligands and the terrace in DFT is used, and another form may be lower.", "series": [{"series": "A metal's adatom takes a ligand from the terrace and desorbs (the element that it takes: Cl; the atoms of that element that it already has: 2; its other ligands, which are O atoms: 0; the atoms of that element on the cell's terrace: 1)", "what_changes": "the metal and its face", "here": "Ir on Ir(111)"}, {"series": "A metal's adatom takes a ligand from the terrace and desorbs (the metal and its face: Ir on Ir(111); the atoms of that element that it already has: 2; its other ligands, which are O atoms: 0; the atoms of that element on the cell's terrace: 1)", "what_changes": "the element that it takes", "here": "Cl"}, {"series": "A metal's adatom takes a ligand from the terrace and desorbs (the metal and its face: Ir on Ir(111); the element that it takes: Cl; its other ligands, which are O atoms: 0; the atoms of that element on the cell's terrace: 1)", "what_changes": "the atoms of that element that it already has", "here": 2}, {"series": "A metal's adatom takes a ligand from the terrace and desorbs (the metal and its face: Ir on Ir(111); the element that it takes: Cl; the atoms of that element that it already has: 2; its other ligands, which are O atoms: 0)", "what_changes": "the atoms of that element on the cell's terrace", "here": 1}], "method": {"slab": "The slab was cut from the bulk crystal, with 4 atomic layers. The lowest 2 are held at the bulk's places. For this record DFT relaxed all but the 32 held atoms of the slab's 68 (Ir₆₅Cl₃), in a periodic cell of 10.84 by 10.84 Å at 120° (1.02 nm²) that is 22.5 Å high.", "dft": "Plane-wave PAW DFT, with a cutoff of 570 eV (around which the plane waves fade out), a 3×3 mesh of k-points shifted from Γ by 0.5 and 0.5 of a step, Gaussian smearing of 0.2 eV and a dipole correction. Each gas is one molecule in a box, at the same cutoff. Structures were converged on r²SCAN+rVV10's own forces, to 0.03 eV/Å unless a doubt says otherwise, by our optimiser, in which a learned potential only chooses the next point. Each energy is then a single point with a search for lower electronic states, magnetic ones included. The values in rev-vdW-DF2 and RPBE are such single points on r²SCAN+rVV10's structures, and not those methods' own minima or saddles. RPBE has no dispersion term, so can put a state that dispersion binds, as it does a large adsorbed molecule, far too high.", "search": "Paths were searched with the potential PET-MAD (PET-MAD-S 1.6, learned from r²SCAN without spin), with D3(BJ) added. From 2 choices of reacting atoms it relaxed 95 poses with the bonds half made, tried to climb from 5 of them to saddles, and drove the bonds from 10 other starts, and found 10 paths, repeats included. The choices were of these sorts: with Cl pulled along the terrace; with Cl pulled off the terrace. 4 of the lowest paths were then tried in DFT. The record gives the lowest, preferring those without side reactions. Each saddle has a negative curvature in DFT, and was followed down on both sides. A lower path, or another reaction altogether, may exist. Beside those counts, a second search from 22 new starts, with another learned potential, offered DFT two further paths. The path that is given came from it.", "zero_point_terms": "They are harmonic, from the vibrations of 10 atoms at and around the reacting bonds, with all the others held.", "warnings": "The optimiser's points go through the program's interface for dynamics, which can warn of a trajectory's energy whenever the search jumps to an unrelated structure. A real change of electronic state at a given structure shows against its single point, and is then listed as a doubt."}, "known_errors": ["This sort of step hasn't been checked against measurements. In a related check of 14 measured bonds of H, O, Cl and I atoms to metals, r²SCAN+rVV10 overbound by a mean 12% (28% in the four with a halogen), where RPBE erred by 5%.", "In 25 such steps whose site and path were searched again, from other seeds and harder, the barrier moved by a mean 0.09 eV (16%). It fell by 0.1 to 0.2 eV in four, and rose by 0.1 to 0.5 eV in six. ", "Energies are electronic ones, extrapolated to no smearing, with no zero-point, thermal or entropy terms and no spin–orbit coupling. They hold for this slab and coverage, and the slab's size wasn't varied for this case.", "The adatom stands for one that a step edge, an ion or earlier etching has supplied, and the cost of making it isn't included. Real metals often etch through a thicker reacted layer, or as dimers and trimers, which weren't calculated.", "In tests on other adsorbates, a slab of six planes bound them more strongly than this one, by a mean 0.11 eV in r²SCAN+rVV10 (5% for CO)."], "doubts": ["The leaving molecule has an open shell, for which semilocal DFT without spin–orbit coupling is less sure. That bears only on the energies to the gas.", "Some of these results are doubtful; see the notes after them."], "reacting_bonds": {"mechanism_searched": "The adatom binds one more Cl, which may also stay bound to the terrace. The path ends at the adsorbed IrCl₃, if that has a minimum, and the desorption is then given only as an energy.", "bonds_to_form": ["Ir65–Cl68"], "bonds_free_to_break_or_stay": ["Ir49–Cl68", "Ir61–Cl68", "Ir64–Cl68"]}, "outcome": "Three saddles were found on the path. The step's largest rise is from the path's start to the products apart. Another ligand's bond also changes on the way, so the path isn't that of this uptake alone. At the path's end the new ligand is on 1 terrace atom.", "values": [{"quantity": "barrier, on a path with further reactions", "definition": "The energy of saddle 2 less that of the path's start. It's the path's largest rise from a minimum to a later saddle. Each method takes its own largest such value, among the sound states that it calculated, so in rev-vdW-DF2 it's from the surface before the step to saddle 2; and in RPBE it's from the surface before the step to saddle 3.", "eV": {"r²SCAN+rVV10": 0.49, "rev-vdW-DF2": 0.36, "RPBE": 0.53}, "agreement": "The slab's 2 methods with dispersion span 0.13 eV, or 27% of r²SCAN+rVV10's value.", "zero_point_term_to_add_eV": {"r²SCAN+rVV10": -0.01}}, {"quantity": "reverse barrier, with further reactions", "definition": "The energy of saddle 2 less that of the path's end. It's the largest such rise on the way back from the path's end, from a minimum that has the new bond, and before any clearly lower one that lacks it. Each method takes its own largest such value, among the sound states that it calculated, so in RPBE it's from the path's end to saddle 3. It isn't that of the equation as written, since other bonds have changed too (in the path's end, Ir65–Cl67 parted).", "eV": {"r²SCAN+rVV10": 0.08, "rev-vdW-DF2": 0.09, "RPBE": 0.1}, "agreement": "The slab's 2 methods with dispersion span 0.01 eV.", "zero_point_term_to_add_eV": {"r²SCAN+rVV10": 0.0}}, {"quantity": "largest rise", "definition": "Each method's own largest rise from one state to a later one, between the reactants and the products, among the states that it calculated. In r²SCAN+rVV10 it's from the path's start to the products apart.", "eV": {"r²SCAN+rVV10": 4.78, "rev-vdW-DF2": 4.37, "RPBE": 2.66}, "agreement": "The slab's 2 methods with dispersion span 0.41 eV, or 9% of r²SCAN+rVV10's value.", "zero_point_term_to_add_eV": {"r²SCAN+rVV10": -0.02}}, {"quantity": "reaction energy", "definition": "The energy of the products apart less that of the surface before the step. It's negative where the step releases energy. The surface after was relaxed from this path's end, and may not be in its lowest form.", "eV": {"r²SCAN+rVV10": 4.76, "rev-vdW-DF2": 4.37, "RPBE": 2.66}, "agreement": "The slab's 2 methods with dispersion agree on the sign, and span 0.39 eV, or 8% of r²SCAN+rVV10's value. RPBE, without dispersion, has the same sign as r²SCAN+rVV10.", "zero_point_term_to_add_eV": {"r²SCAN+rVV10": -0.02}}, {"quantity": "reaction energy before anything leaves, with further reactions", "definition": "The energy of the path's end less that of the surface before the step. The path's end may not be the adsorbed product's lowest form. It isn't that of the equation as written, since other bonds have changed too (in the path's end, Ir65–Cl67 parted).", "eV": {"r²SCAN+rVV10": 0.38, "rev-vdW-DF2": 0.27, "RPBE": 0.43}, "agreement": "The slab's 2 methods with dispersion agree on the sign, and span 0.11 eV, or 29% of r²SCAN+rVV10's value. RPBE, without dispersion, has the same sign as r²SCAN+rVV10.", "zero_point_term_to_add_eV": {"r²SCAN+rVV10": 0.0}}, {"quantity": "desorption energy of what leaves, with further reactions", "definition": "The energy of the products apart less that of the path's end. It includes the surface's relaxation afterwards, and no barrier to it was searched for. The path's end may not be the adsorbed product's lowest form. It isn't that of the equation as written, since other bonds have changed too (in the path's end, Ir65–Cl67 parted).", "eV": {"r²SCAN+rVV10": 4.38, "rev-vdW-DF2": 4.1, "RPBE": 2.23}, "agreement": "The slab's 2 methods with dispersion agree on the sign, and span 0.28 eV, or 6% of r²SCAN+rVV10's value. RPBE, without dispersion, has the same sign as r²SCAN+rVV10.", "zero_point_term_to_add_eV": {"r²SCAN+rVV10": -0.02}}, {"quantity": "reaction energy to the lowest adsorbed product found", "definition": "The energy of the lowest adsorbed product of a separate search, to which no path was calculated, less that of the surface before the step. In it the adatom is on 2 terrace atoms, and has Cl at 2.26 Å (clear of the terrace), Cl at 2.32 Å (on 1 terrace atom) and Cl at 2.32 Å (on 1 terrace atom).", "eV": {"r²SCAN+rVV10": 0.04, "rev-vdW-DF2": -0.03, "RPBE": -0.14}, "agreement": "The slab's 2 methods with dispersion lie on both sides of zero, and span 0.07 eV. RPBE, without dispersion, has the opposite sign to r²SCAN+rVV10."}, {"quantity": "desorption energy from the lowest adsorbed product found", "definition": "The energy of the products apart less that of this adsorbed product. No barrier to it was searched for.", "eV": {"r²SCAN+rVV10": 4.71, "rev-vdW-DF2": 4.4, "RPBE": 2.8}, "agreement": "The slab's 2 methods with dispersion agree on the sign, and span 0.31 eV, or 7% of r²SCAN+rVV10's value. RPBE, without dispersion, has the same sign as r²SCAN+rVV10."}], "states": {"about": "All of these are r²SCAN+rVV10's, unless a key names another method. An atom's number is its place in the cell, and a bonded neighbour is any atom within about 1.3 times the sum of the covalent radii, which at a saddle can be a mere contact. Energies count from the surface before the step, with any arriving gas far away. An imaginary wavenumber is from DFT's curvature along a direction that the optimiser's model gave, so its size is a lower limit. Atoms' moments are Hirshfeld's. Where a molecule has no bound empty level, its LUMO is a state of its box. A d band's centre is taken from 10 eV below the Fermi level to 5 eV above. The dipole is the whole cell's, and is positive where its positive end is on top.", "in_order": [{"state": "the surface before the step", "is": "a minimum", "energy_eV": 0.0, "lengths_Å": {"Ir65–Cl68": 4.84, "Ir49–Cl68": 2.49, "Ir61–Cl68": 2.47, "Ir64–Cl68": 2.5}, "bonded_neighbours_Å": {"Ir49": "Cl68 2.49, 9 Ir at 2.63 to 2.79", "Ir61": "Cl68 2.47, 9 Ir at 2.63 to 2.80", "Ir64": "Cl68 2.50, 9 Ir at 2.64 to 2.80", "Ir65": "Cl66 2.22, Cl67 2.33, Ir53 2.42, Ir56 2.42, Ir57 2.90, Ir52 2.98", "Cl68": "Ir61 2.47, Ir49 2.49, Ir64 2.50"}, "bader_charges_e": {"Ir49": 0.06, "Ir61": 0.05, "Ir64": 0.05, "Ir65": 0.45, "Cl68": -0.35}, "work_function_eV": 5.68, "d_band_centres_from_the_fermi_level_eV": {"Ir49": -2.57, "Ir61": -2.57, "Ir64": -2.58, "Ir65": -2.38}, "dipole_e_Å": -0.02}, {"state": "the path's start", "is": "a minimum", "energy_eV": -0.03, "lengths_Å": {"Ir65–Cl68": 4.84, "Ir49–Cl68": 2.5, "Ir61–Cl68": 2.47, "Ir64–Cl68": 2.51}, "bonded_neighbours_Å": {"Ir49": "Cl68 2.50, 9 Ir at 2.63 to 2.80", "Ir61": "Cl68 2.47, 9 Ir at 2.62 to 2.79", "Ir64": "Cl68 2.51, 9 Ir at 2.63 to 2.80", "Ir65": "Cl66 2.26, Cl67 2.28, Ir53 2.45, Ir56 2.45, Ir57 2.90, Ir52 2.97", "Cl68": "Ir61 2.47, Ir49 2.50, Ir64 2.51"}, "bader_charges_e": {"Ir49": 0.06, "Ir61": 0.05, "Ir64": 0.04, "Ir65": 0.37, "Cl68": -0.37}, "work_function_eV": 5.19, "dipole_e_Å": 0.26, "other_bonds_since_the_reactants": "Ir57–Cl66 formed"}, {"state": "saddle 1", "is": "a saddle", "energy_eV": 0.28, "lengths_Å": {"Ir65–Cl68": 4.5, "Ir49–Cl68": 2.49, "Ir61–Cl68": 2.5, "Ir64–Cl68": 2.49}, "angles_deg": {"Ir49–Cl68–Ir65": 63, "Ir61–Cl68–Ir65": 129, "Ir64–Cl68–Ir65": 85}, "imaginary_wavenumber_per_cm": 47, "bonded_neighbours_Å": {"Ir49": "Cl68 2.49, 9 Ir at 2.63 to 2.79", "Ir61": "Cl68 2.50, 9 Ir at 2.63 to 2.79", "Ir64": "Cl68 2.49, 9 Ir at 2.63 to 2.79", "Ir65": "Cl67 2.25, Cl66 2.29, Ir56 2.47, Ir53 2.65, Ir52 2.76", "Cl68": "Ir49 2.49, Ir64 2.49, Ir61 2.50"}, "bader_charges_e": {"Ir49": 0.06, "Ir61": 0.05, "Ir64": 0.05, "Ir65": 0.34, "Cl68": -0.37}, "work_function_eV": 5.26, "dipole_e_Å": 0.22, "other_bonds_since_the_reactants": "Ir51–Cl67 and Ir57–Cl66 formed, and Ir52–Cl67 and Ir57–Ir65 parted"}, {"state": "intermediate 1", "is": "a minimum", "energy_eV": 0.26, "lengths_Å": {"Ir65–Cl68": 4.49, "Ir49–Cl68": 2.49, "Ir61–Cl68": 2.5, "Ir64–Cl68": 2.5}, "other_bonds_since_the_reactants": "Ir51–Cl67 and Ir57–Cl66 formed, and Ir52–Cl67 and Ir57–Ir65 parted"}, {"state": "saddle 2", "is": "a saddle", "energy_eV": 0.46, "lengths_Å": {"Ir65–Cl68": 3.74, "Ir49–Cl68": 2.34, "Ir61–Cl68": 3.24, "Ir64–Cl68": 3.06}, "angles_deg": {"Ir49–Cl68–Ir65": 80, "Ir61–Cl68–Ir65": 132, "Ir64–Cl68–Ir65": 91}, "imaginary_wavenumber_per_cm": 70, "bonded_neighbours_Å": {"Ir49": "Cl68 2.34, 9 Ir at 2.69 to 2.73", "Ir61": "9 Ir at 2.64 to 2.76", "Ir64": "9 Ir at 2.65 to 2.76", "Ir65": "Cl67 2.28, Cl66 2.28, Ir56 2.47, Ir52 2.72, Ir53 2.72", "Cl68": "Ir49 2.34"}, "bader_charges_e": {"Ir49": 0.14, "Ir61": -0.02, "Ir64": -0.01, "Ir65": 0.35, "Cl68": -0.42}, "work_function_eV": 5.45, "dipole_e_Å": 0.11, "other_bonds_since_the_reactants": "Ir51–Cl67 and Ir57–Cl66 formed, and Ir52–Cl67 and Ir57–Ir65 parted"}, {"state": "intermediate 2", "is": "a minimum", "energy_eV": 0.4, "lengths_Å": {"Ir65–Cl68": 3.19, "Ir49–Cl68": 2.34, "Ir61–Cl68": 3.8, "Ir64–Cl68": 3.65}, "other_bonds_since_the_reactants": "Ir51–Cl67 and Ir57–Cl66 formed, and Ir52–Cl67 and Ir57–Ir65 parted"}, {"state": "saddle 3", "is": "a saddle", "energy_eV": 0.46, "lengths_Å": {"Ir65–Cl68": 2.45, "Ir49–Cl68": 2.46, "Ir61–Cl68": 4.13, "Ir64–Cl68": 3.67}, "angles_deg": {"Ir49–Cl68–Ir65": 98, "Ir61–Cl68–Ir65": 131, "Ir64–Cl68–Ir65": 97}, "imaginary_wavenumber_per_cm": 66, "bonded_neighbours_Å": {"Ir49": "Cl68 2.46, 9 Ir at 2.70 to 2.76", "Ir61": "9 Ir at 2.66 to 2.72", "Ir64": "9 Ir at 2.67 to 2.73", "Ir65": "Cl66 2.37, Cl67 2.43, Cl68 2.45, Ir56 2.57, Ir53 2.58, Ir52 2.62", "Cl68": "Ir65 2.45, Ir49 2.46"}, "bader_charges_e": {"Ir49": 0.09, "Ir61": -0.06, "Ir64": -0.05, "Ir65": 0.45, "Cl68": -0.38}, "moments_muB": {"cell": 0.72, "Ir49": 0.01, "Ir61": 0.0, "Ir64": 0.0, "Ir65": 0.56, "Cl68": 0.03}, "work_function_eV": 5.58, "dipole_e_Å": 0.04, "other_bonds_since_the_reactants": "Ir51–Cl67 and Ir57–Cl66 formed, and Ir52–Cl67 and Ir57–Ir65 parted"}, {"state": "the path's end", "is": "a minimum", "energy_eV": 0.38, "lengths_Å": {"Ir65–Cl68": 2.28, "Ir49–Cl68": 2.53, "Ir61–Cl68": 4.12, "Ir64–Cl68": 3.54}, "bonded_neighbours_Å": {"Ir49": "Cl68 2.53, 9 Ir at 2.69 to 2.75", "Ir61": "9 Ir at 2.66 to 2.72", "Ir64": "9 Ir at 2.67 to 2.74", "Ir65": "Cl68 2.28, Cl66 2.28, Ir53 2.48, Ir52 2.69, Ir56 2.69", "Cl68": "Ir65 2.28, Ir49 2.53"}, "bader_charges_e": {"Ir49": 0.06, "Ir61": -0.07, "Ir64": -0.05, "Ir65": 0.38, "Cl68": -0.36}, "work_function_eV": 5.54, "dipole_e_Å": 0.06, "other_bonds_since_the_reactants": "Ir51–Cl67 and Ir57–Cl66 formed, and Ir52–Cl67, Ir57–Ir65 and Ir65–Cl67 parted"}, {"state": "the surface after the step", "is": "a minimum", "bonded_neighbours_Å": {"Ir49": "9 Ir at 2.68 to 2.71", "Ir61": "9 Ir at 2.68 to 2.71", "Ir64": "9 Ir at 2.68 to 2.71"}, "bader_charges_e": {"Ir49": -0.07, "Ir61": -0.07, "Ir64": -0.07}, "work_function_eV": 5.63, "dipole_e_Å": 0.01}, {"state": "the leaving gas", "is": "a molecule of IrCl₃", "lengths_Å": {"Ir65–Cl68": 2.18}, "bonded_neighbours_Å": {"Ir65": "Cl68 2.18, Cl66 2.18, Cl67 2.18", "Cl68": "Ir65 2.18"}, "bader_charges_e": {"Ir65": 0.94, "Cl68": -0.27}, "moments_muB": {"molecule": 2.0, "Ir65": 1.25, "Cl66": 0.29, "Cl67": 0.29, "Cl68": 0.16}, "homo_lumo_gap_eV": {"r²SCAN+rVV10": 1.03}}]}, "structures": {"about": "Positions in Å of the reacting groups and the atoms that hold them, with the vacuum along +z. The minima and saddles are r²SCAN+rVV10's. The slab is periodic in its plane, so two bonded atoms may be printed a cell apart.", "the path's start": "Ir49 0.02 6.31 12.58; Ir51 2.73 1.53 12.55; Ir52 1.40 3.90 12.71; Ir53 2.67 6.41 12.58; Ir56 4.16 3.78 12.58; Ir57 5.41 6.26 12.72; Ir61 -2.74 6.29 12.58; Ir64 -1.35 3.87 12.60; Ir65 3.44 5.11 14.50; Cl66 5.30 6.17 15.21; Cl67 1.60 3.95 15.19; Cl68 -1.38 5.52 14.49", "saddle 1": "Ir49 0.01 6.30 12.59; Ir51 2.69 1.54 12.61; Ir52 1.39 3.93 12.59; Ir53 2.69 6.27 12.60; Ir56 4.12 3.88 12.56; Ir57 5.42 6.29 12.63; Ir61 -2.74 6.28 12.59; Ir64 -1.35 3.86 12.59; Ir65 3.07 4.65 14.66; Cl66 4.77 6.13 15.04; Cl67 2.27 2.60 15.15; Cl68 -1.35 5.47 14.50", "saddle 2": "Ir49 -0.03 6.27 12.62; Ir51 2.69 1.54 12.64; Ir52 1.37 3.93 12.57; Ir53 2.69 6.25 12.59; Ir56 4.13 3.88 12.54; Ir57 5.42 6.28 12.64; Ir61 -2.74 6.27 12.56; Ir64 -1.36 3.88 12.57; Ir65 3.01 4.51 14.65; Cl66 4.60 6.10 15.03; Cl67 2.43 2.35 15.02; Cl68 -0.51 5.75 14.85", "saddle 3": "Ir49 -0.02 6.27 12.67; Ir51 2.71 1.55 12.67; Ir52 1.34 3.91 12.53; Ir53 2.71 6.29 12.55; Ir56 4.09 3.90 12.54; Ir57 5.44 6.27 12.66; Ir61 -2.71 6.26 12.57; Ir64 -1.37 3.90 12.56; Ir65 2.76 4.71 14.59; Cl66 4.77 5.90 15.01; Cl67 2.60 2.32 15.01; Cl68 0.60 5.80 15.01", "the path's end": "Ir49 -0.03 6.26 12.64; Ir51 2.71 1.54 12.66; Ir52 1.37 3.91 12.56; Ir53 2.71 6.34 12.56; Ir56 4.05 3.91 12.56; Ir57 5.45 6.26 12.64; Ir61 -2.71 6.26 12.57; Ir64 -1.37 3.89 12.56; Ir65 2.71 4.98 14.63; Cl66 4.88 5.58 15.01; Cl67 2.70 1.84 14.98; Cl68 0.53 5.58 15.01"}, "notes_on_the_results": {"doubts": ["Another form of this site rearranged as DFT relaxed it, and ended 0.11 eV below the one that is used.", "By the path's end, Ir65–Cl67 parted too. The equation doesn't show that, and the energies include it.", "Another proposed path, which might be lower, came to nothing in DFT. It reacted in another way first.", "The single point of saddle 3 has a force of 0.24 eV/Å, where the run that made its structure had 0.02. That run had no spin, and the single point has moments."]}, "run_times": ["search for an adatom's site with the learned potential PET-MAD and D3(BJ), 2 runs (68 atoms): 497 to 771 s each on 16 vCPUs (AMD EPYC).", "r²SCAN+rVV10 relaxation, with the learned potential PET-MAD choosing the steps, 8 runs (64 to 68 atoms): 119 to 296 s each on 16 vCPUs (AMD EPYC, Intel Xeon).", "r²SCAN+rVV10 single point, with a search for lower electronic states, 15 runs (64 to 68 atoms): 580 to 2,069 s each on 16 vCPUs (AMD EPYC, Intel Xeon).", "r²SCAN+rVV10 relaxations of a molecule in the DFT code, from several shapes and spins (4 atoms): 1,410 s on 8 vCPUs (AMD EPYC).", "search for the step's paths with the learned potential PET-MAD and D3(BJ) (68 atoms): 2,448 s on 16 vCPUs (AMD EPYC).", "starts for a second search with the learned potential PET-MAD and D3(BJ) (68 atoms): 594 s on 8 vCPUs (AMD EPYC).", "searches for saddles and their ends with a learned potential, and not DFT (68 atoms): 79 s on one shared H100.", "single points on a second search's paths with the learned potential PET-MAD and D3(BJ) (68 atoms): 63 s on 4 vCPUs (Intel Xeon).", "r²SCAN+rVV10 search for saddles and their ends in the DFT code, with the learned potential PET-MAD choosing the steps (68 atoms): 8,287 s on 16 vCPUs (AMD EPYC).", "r²SCAN+rVV10 relaxation of a molecule in the DFT code, with the learned potential PET-MAD choosing the steps, 2 runs (4 atoms): 129 to 329 s each on 8 vCPUs (AMD EPYC, Intel Xeon).", "r²SCAN+rVV10 single point of a molecule in the DFT code, with a search for lower electronic states, 2 runs (4 atoms): 48 to 109 s each on 8 vCPUs (AMD EPYC, Intel Xeon).", "rev-vdW-DF2 single point of a molecule in the DFT code, with a search for lower electronic states (4 atoms): 61 s on 8 vCPUs (AMD EPYC).", "RPBE single point of a molecule in the DFT code, with a search for lower electronic states (4 atoms): 26 s on 8 vCPUs (Intel Xeon).", "rev-vdW-DF2 single point, with a search for lower electronic states, 2 runs (68 atoms): 317 to 1,620 s each on 16 vCPUs (AMD EPYC, Intel Xeon).", "RPBE single point, with a search for lower electronic states, 2 runs (68 atoms): 375 to 799 s each on 16 vCPUs (Intel Xeon).", "rev-vdW-DF2 single points on 6 structures in the DFT code, with a search for lower electronic states (68 atoms): 1,676 s on 16 vCPUs (AMD EPYC).", "RPBE single points on 6 structures in the DFT code, with a search for lower electronic states (68 atoms): 1,428 s on 16 vCPUs (AMD EPYC).", "r²SCAN+rVV10 force constants by finite differences in the DFT code, 7 runs (64 to 68 atoms): 1,260 to 2,441 s each on 16 vCPUs (AMD EPYC, Intel Xeon).", "r²SCAN+rVV10 force constants by finite differences in the DFT code (4 atoms): 291 s on 8 vCPUs (Intel Xeon)."]}